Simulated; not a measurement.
{"material": "AlN with Sc on 33.3% of the cation sites, with the dopants in quasi-random arrangement 2, stress-free", "series": ["AlN with 16 Sc on cation sites, in a cell of 48 formula units, stress-free: the dopants' arrangement changes", "AlN with n Sc on cation sites, in a cell of 48 formula units, with the dopants in quasi-random arrangement 2, stress-free: the number n changes"], "method": "Plane-wave PAW DFT in our DFT code, with static nuclei, in a neutral periodic cell of 48 formula units, Al32Sc16N48. Structures were searched with the learned potential PET-MAD, which also proposed the steps, and relaxed on r²SCAN+rVV10's forces at the k-point (¼, ¼, ¼). Values in r²SCAN, PBEsol and LDA are each relaxed again in that functional, on its own lattice, and HSE06's are single points on the r²SCAN+rVV10 structures. Energies, gaps and charges are taken on four k-points that include Γ, after a search for lower electronic states, which also tries spin in the main method, and in the others if the gap is narrow. A gap is between the last filled and the first empty level there, a defect's included. The smooth cutoff is centred at 570 eV, or 510 eV in HSE06. The cell's size and c/a are free, and it keeps its hexagonal or cubic shape. The cations are in one fixed quasi-random arrangement. Coordinations are Hoppe's effective ones, with their weighted bond lengths. The layered structure is the wurtzite's own cell, relaxed with each column's mean buckling held at zero, so it needn't be a minimum. Rock salt and zinc blende have a quasi-random arrangement of their own. Two cells' levels are lined up by the mean electrostatic potential at their N atoms. There is no vibrational, surface or interface energy.", "known_errors": ["The checks against measurements give mean differences, for r²SCAN+rVV10 unless another method is named. Our marks were set beforehand. A value's is in brackets, and changes between compositions or stresses have to be within 50% of their size, with 80% going the right way.", "The lattice constant a, against AlScN and GaScN films: 0.8% off on 13 values (mark 1%); the changes are 31% off; 9 of 9 go the right way. This met our marks.", "The ratio c/a, against AlScN, AlBN, GaScN and ZnMgO films: 0.9% off on 20 values (mark 1.5%); the changes are 33% off; 12 of 12 go the right way. This met our marks.", "The HSE06 gap, against AlScN, AlBN, AlYN and ZnMgO films: 12% off on 13 values (mark 10%); the changes are 39% off; 7 of 8 go the right way. This missed our marks.", "The dopant's share past which rock salt is lower than wurtzite, against where it first appears in films: 33% off on 4 values (mark 25%). This missed our marks. It's 49% against 35 to 40% in AlScN, 37% against 58% in ZnMgO, and 19% against 30% in AlCrN.", "Other dopants weren't checked, nor the effects of vacancies or strain.", "VASP's r²SCAN+rVV10 differs by 1% on 7 energies (of 339 meV per formula unit on average).", "In undoped crystals, on 33 energies (of 350 meV per formula unit on average), the differences from the RPA are 3% for r²SCAN+rVV10, 5% for r²SCAN, 9% for PBEsol, 6% for LDA and 4% for HSE06.", "A doped cell's stress-free phases are searched twice, the second time harder. So a lower form may remain.", "Another quasi-random arrangement of the dopants changed 36 energies between phases by 5% on average, and 27 meV per formula unit at most."], "energy_over_the_wurtzite_phase_meV_per_formula_unit": {"layered hexagonal (held flat)": {"r²SCAN+rVV10": 75.6, "r²SCAN": 86.0, "PBEsol": 41.9, "LDA": 32.6, "HSE06": 74.2, "methods_agree_on_the_sign": "yes"}, "rock salt": {"r²SCAN+rVV10": 114.8, "r²SCAN": 160.0, "PBEsol": 38.3, "LDA": 15.9, "HSE06": 121.5, "methods_agree_on_the_sign": "yes"}, "zinc blende": {"r²SCAN+rVV10": 113.9, "r²SCAN": 112.3, "PBEsol": 109.0, "LDA": 113.7, "HSE06": 117.4, "methods_agree_on_the_sign": "yes"}}, "lowest_of_these": {"r²SCAN+rVV10": "wurtzite", "r²SCAN": "wurtzite", "PBEsol": "wurtzite", "LDA": "wurtzite", "HSE06": "wurtzite"}, "changes": {"from": "AlN with Sc on 33.3% of the cation sites, stress-free", "the wurtzite phase's own energy, in meV per formula unit": {"r²SCAN+rVV10": -6.2, "r²SCAN": -6.0, "PBEsol": -6.3, "LDA": -6.8, "HSE06": -6.3, "methods_agree_on_the_sign": "yes"}, "the layered hexagonal (held flat) phase's energy over the wurtzite phase's, in meV per formula unit": {"r²SCAN+rVV10": 0.0, "r²SCAN": -0.3, "PBEsol": 1.2, "LDA": 1.6, "HSE06": 0.1, "methods_agree_on_the_sign": "too close to tell"}, "the rock salt phase's energy over the wurtzite phase's, in meV per formula unit": {"r²SCAN+rVV10": 12.9, "r²SCAN": 12.6, "PBEsol": 11.9, "LDA": 12.6, "HSE06": 12.5, "methods_agree_on_the_sign": "yes"}, "the zinc blende phase's energy over the wurtzite phase's, in meV per formula unit": {"r²SCAN+rVV10": 10.3, "r²SCAN": 10.2, "PBEsol": 10.1, "LDA": 10.5, "HSE06": 10.5, "methods_agree_on_the_sign": "yes"}, "the wurtzite phase's gap, in eV": {"r²SCAN+rVV10": 0.14, "r²SCAN": 0.13, "PBEsol": 0.16, "LDA": 0.16, "HSE06": 0.13, "methods_agree_on_the_sign": "yes"}, "the wurtzite phase's last filled and first empty levels, in eV": {"HSE06": [0.03, 0.16]}}, "phases": {"wurtzite": {"search": "PET-MAD relaxed 51 starts, of which 51 kept this phase, and r²SCAN+rVV10 refined 2.", "r²SCAN+rVV10": {"a_A": 3.264, "c_A": 4.984, "c_over_a": 1.527, "mean_u": 0.396, "least_and_most_buckling_of_a_column_A": [0.33, 0.61], "volume_per_cation_site_A3": 22.99, "by_element": {"Al": {"coordination": 4.0, "bond_A": 1.906, "bader_charge_e": 2.49}, "Sc": {"coordination": 4.0, "bond_A": 2.075, "bader_charge_e": 1.88}, "N": {"coordination": 3.8, "bond_A": 1.946, "bader_charge_e": -2.29}}}, "r²SCAN": {"a_A": 3.266, "c_A": 5.002}, "PBEsol": {"a_A": 3.271, "c_A": 4.965}, "LDA": {"a_A": 3.248, "c_A": 4.909}, "gap_eV": {"r²SCAN+rVV10": 3.84, "r²SCAN": 3.88, "PBEsol": 3.35, "LDA": 3.3, "HSE06": 4.71}}, "layered hexagonal (held flat)": {"r²SCAN+rVV10": {"a_A": 3.429, "c_A": 4.281, "c_over_a": 1.248, "mean_u": 0.5, "least_and_most_buckling_of_a_column_A": [0.0, 0.0], "volume_per_cation_site_A3": 21.8, "by_element": {"Al": {"coordination": 4.6, "bond_A": 1.974, "bader_charge_e": 2.51}, "Sc": {"coordination": 4.9, "bond_A": 2.11, "bader_charge_e": 1.88}, "N": {"coordination": 4.6, "bond_A": 2.012, "bader_charge_e": -2.3}}}, "r²SCAN": {"a_A": 3.434, "c_A": 4.288}, "PBEsol": {"a_A": 3.434, "c_A": 4.269}, "LDA": {"a_A": 3.408, "c_A": 4.229}, "gap_eV": {"r²SCAN+rVV10": 1.92, "r²SCAN": 1.94, "PBEsol": 1.51, "LDA": 1.45, "HSE06": 2.76}, "last_filled_and_first_empty_levels'_shifts_from_the_wurtzite_phase_eV": {"HSE06": [1.3, -0.65]}}, "rock salt": {"search": "PET-MAD relaxed 51 starts, of which 51 kept this phase, and r²SCAN+rVV10 refined 2.", "r²SCAN+rVV10": {"a_A": 4.213, "volume_per_cation_site_A3": 18.7, "by_element": {"Al": {"coordination": 5.9, "bond_A": 2.07, "bader_charge_e": 2.52}, "Sc": {"coordination": 5.9, "bond_A": 2.158, "bader_charge_e": 1.89}, "N": {"coordination": 5.8, "bond_A": 2.095, "bader_charge_e": -2.31}}}, "r²SCAN": {"a_A": 4.219}, "PBEsol": {"a_A": 4.212}, "LDA": {"a_A": 4.177}, "gap_eV": {"r²SCAN+rVV10": 1.78, "r²SCAN": 1.81, "PBEsol": 1.3, "LDA": 1.23, "HSE06": 2.58}, "last_filled_and_first_empty_levels'_shifts_from_the_wurtzite_phase_eV": {"HSE06": [1.1, -1.03]}}, "zinc blende": {"search": "PET-MAD relaxed 51 starts, of which 51 kept this phase, and r²SCAN+rVV10 refined 2.", "r²SCAN+rVV10": {"a_A": 4.531, "volume_per_cation_site_A3": 23.25, "by_element": {"Al": {"coordination": 4.0, "bond_A": 1.911, "bader_charge_e": 2.48}, "Sc": {"coordination": 4.0, "bond_A": 2.071, "bader_charge_e": 1.86}, "N": {"coordination": 3.8, "bond_A": 1.95, "bader_charge_e": -2.28}}}, "r²SCAN": {"a_A": 4.537}, "PBEsol": {"a_A": 4.533}, "LDA": {"a_A": 4.496}, "gap_eV": {"r²SCAN+rVV10": 3.3, "r²SCAN": 3.33, "PBEsol": 2.83, "LDA": 2.82, "HSE06": 4.08}, "last_filled_and_first_empty_levels'_shifts_from_the_wurtzite_phase_eV": {"HSE06": [-0.24, -0.86]}}}, "r²SCAN+rVV10_structure_of_the_wurtzite_phase": {"cell_A": [[9.793, 0.0, 0.0], [0.0, 11.308, 0.0], [0.0, 0.0, 9.967]], "fractional_positions": {"Al": "0.0039 0.0021 0.0003; 0.1540 0.2510 0.0019; 0.0058 0.1659 0.2527; 0.1614 0.4224 0.2583; 0.9979 0.9993 0.5042; 0.1627 0.2545 0.5036; 0.0069 0.1654 0.7520; 0.1619 0.4139 0.7465; 0.1580 0.7554 0.0016; 0.0029 0.6662 0.2548; 0.1647 0.9120 0.2553; 0.9981 0.5027 0.5070; 0.1578 0.7473 0.5030; 0.0055 0.6730 0.7509; 0.1592 0.9159 0.7499; 0.4943 0.2557 0.5148; 0.3183 0.1708 0.7559; 0.4929 0.4193 0.7442; 0.3194 0.6667 0.2563; 0.5011 0.9133 0.2614; 0.3231 0.5005 0.5089; 0.3231 0.6692 0.7495; 0.6724 0.9969 0.9996; 0.8411 0.2373 0.0002; 0.6783 0.9983 0.5063; 0.8439 0.2499 0.5057; 0.8412 0.4096 0.7515; 0.8406 0.7529 0.0014; 0.6771 0.6644 0.2620; 0.6743 0.4922 0.5104; 0.8449 0.7531 0.5024; 0.8460 0.9167 0.7569", "Sc": "0.9998 0.5019 0.9909; 0.3275 0.9944 0.9966; 0.5020 0.2491 0.9807; 0.3260 0.1713 0.2406; 0.4947 0.4250 0.2562; 0.3255 0.0059 0.4926; 0.3221 0.5037 0.9909; 0.5037 0.7508 0.0057; 0.4972 0.7419 0.4820; 0.4998 0.9156 0.7372; 0.6654 0.1619 0.2535; 0.8392 0.4134 0.2476; 0.6761 0.1666 0.7356; 0.6718 0.5014 0.9883; 0.8409 0.9159 0.2392; 0.6757 0.6671 0.7331", "N": "0.0216 0.0081 0.1900; 0.1501 0.2645 0.1930; 0.0038 0.1642 0.4448; 0.1604 0.4177 0.4523; 0.0018 0.0030 0.6954; 0.1627 0.2519 0.6930; 0.0024 0.1612 0.9420; 0.1605 0.4030 0.9327; 0.0103 0.5086 0.2000; 0.1619 0.7524 0.1946; 0.9993 0.6644 0.4464; 0.1498 0.9078 0.4447; 0.9991 0.5052 0.7020; 0.1653 0.7527 0.6920; 0.0002 0.6800 0.9396; 0.1505 0.9112 0.9390; 0.3337 0.9851 0.2150; 0.5013 0.2554 0.1889; 0.3314 0.1861 0.4494; 0.4984 0.4218 0.4690; 0.3164 0.0085 0.7055; 0.4823 0.2528 0.7085; 0.3133 0.1702 0.9506; 0.4961 0.4240 0.9339; 0.3165 0.5080 0.2007; 0.5001 0.7444 0.2291; 0.3104 0.6584 0.4450; 0.5132 0.9253 0.4548; 0.3242 0.5024 0.7011; 0.4865 0.7383 0.6919; 0.3182 0.6813 0.9399; 0.5122 0.9218 0.9440; 0.6547 0.9886 0.1906; 0.8448 0.2358 0.1913; 0.6680 0.1707 0.4733; 0.8378 0.4131 0.4574; 0.6871 0.9893 0.6933; 0.8569 0.2534 0.6927; 0.6834 0.1556 0.9472; 0.8362 0.3962 0.9437; 0.6682 0.5105 0.1981; 0.8377 0.7376 0.1943; 0.6880 0.6568 0.4585; 0.8372 0.9177 0.4476; 0.6714 0.4822 0.7022; 0.8549 0.7602 0.6908; 0.6833 0.6775 0.9400; 0.8396 0.9178 0.9549"}}, "run_times": ["one phase's search with PET-MAD, and its r²SCAN+rVV10 relaxations in our DFT code (96 atoms): 160 s on 4 vCPUs (AMD EPYC).", "one phase's search with PET-MAD, and its r²SCAN+rVV10 relaxations in our DFT code, 3 runs (96 atoms): 168 to 294 s each on 8 vCPUs (AMD EPYC, Intel Xeon).", "one phase's search with PET-MAD, and its r²SCAN+rVV10 relaxations in our DFT code, 2 runs (96 atoms): 70 s each on 16 vCPUs (AMD EPYC).", "one route's r²SCAN+rVV10 relaxations and elastic bands in our DFT code, with starts and steps from PET-MAD (96 atoms): 314 s on 16 vCPUs (AMD EPYC).", "r²SCAN+rVV10 single points in our DFT code, with a search for lower electronic states and Bader charges (96 atoms): 927 s on 8 vCPUs (Intel Xeon).", "the phases, bands and saddle relaxed again in r²SCAN, in our DFT code, with steps from PET-MAD (96 atoms): 456 s on 8 vCPUs (AMD EPYC).", "r²SCAN single points in our DFT code, with a search for lower electronic states (96 atoms): 244 s on 8 vCPUs (AMD EPYC).", "the phases, bands and saddle relaxed again in PBEsol, in our DFT code, with steps from PET-MAD (96 atoms): 639 s on 8 vCPUs (Intel Xeon).", "PBEsol single points in our DFT code, with a search for lower electronic states (96 atoms): 157 s on 8 vCPUs (Intel Xeon).", "the phases, bands and saddle relaxed again in LDA, in our DFT code, with steps from PET-MAD (96 atoms): 409 s on 8 vCPUs (AMD EPYC).", "LDA single points in our DFT code, with a search for lower electronic states (96 atoms): 116 s on 8 vCPUs (Intel Xeon).", "HSE06 single points in our DFT code, with a search for lower electronic states (96 atoms): 1,418 s on 16 vCPUs (Intel Xeon)."]}